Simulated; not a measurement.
{"formula": "Cu3Au2", "space_group": "Immm", "property": "plasma frequency and Fermi velocity", "method": {"name": "r²SCAN", "program": "The DFT code and BoltzTraP2 26.3.1", "known_error": "In our tests on 28 metals, its plasma frequencies missed the measured ones by 13% in the median and were mostly too high, most of all in the magnets Fe and FeSn, at 1.7 and 2.6 times the measured."}, "notes": ["BoltzTraP2 interpolated the bands from 10728 irreducible k-points. The sums over the Fermi surface are at 300 K, without spin–orbit coupling. The plasma frequency is Drude's, unscreened. All electrons are taken to have one mean free path λ, which isn't calculated. Correlations that make electrons heavier are left out."], "structure": {"cell": {"a": 2.765, "b": 3.442, "c": 14.77}, "sites": [["Cu", "2a", 0, 0, 0], ["Cu", "4i", 0, 0, 0.4158], ["Au", "4i", 0, 0, 0.185]], "relaxed_in": "r²SCAN", "starting_structure": "a calculated one from the Alexandria database"}, "values": {"plasma_frequency_eV": 7.67, "rms_fermi_velocity_1e5_m_per_s": 10.5, "resistivity_times_mean_free_path_1e-16_ohm_m2": 9.12, "lowest_plasma_frequency_eV": 7.53, "highest_plasma_frequency_eV": 7.77, "resistivity_times_mean_free_path_along_best_axis_1e-16_ohm_m2": 8.24, "resistivity_times_mean_free_path_along_worst_axis_1e-16_ohm_m2": 9.74}, "ground_state": {"method": "r²SCAN", "program": "dft", "energy_above_hull_meV_per_atom": 39, "magnetic_order": "none"}, "notes_on_the_results": {"notes": ["The plasma frequency is 7.77 eV along a, 7.69 along c and 7.53 along b, with a root mean square of 7.67. On their own k-mesh, these sums have 0.29 states per eV and atom at the Fermi level.", "The resistivity times λ is 8.24 × 10⁻¹⁶ Ω m² along a, 9.53 along c and 9.74 along b, with a harmonic mean of 9.12.", "The remaining notes are on the crystal's structure and ground state.", "Another structure of this formula, one from OQMD in space group P4/m, lies 30 meV per atom below the crystal."]}, "run_times": {"this_property": ["r²SCAN single point with band energies, 6 runs (5 atoms, 640 k-points): from 22 s (bands at 229 k-points) to 33 s (bands at 320 k-points) on 4 vCPUs (Intel Xeon), summing to 2.9 min.", "r²SCAN single point with band energies, 12 runs (5 atoms, 640 k-points): from 9 s to 20 s (both of those: bands at 1,197 k-points) on 16 vCPUs (Intel Xeon), summing to 3.1 min.", "BoltzTraP2, band interpolation and Boltzmann transport, 3 runs (5 atoms, 5 bands): from 11 s (229 irreducible k-points) to 13 s (1,296 irreducible k-points) on 4 vCPUs (AMD EPYC), summing to 36 s.", "BoltzTraP2, band interpolation and Boltzmann transport, 2 runs (5 atoms, 5 bands): 33 s (3,591 irreducible k-points) and 5.6 min (10,728 irreducible k-points) on 32 vCPUs.", "Together these used 4.3 vCPU-hours."]}}